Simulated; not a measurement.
{"formula": "C9H14ClNO6", "space_group": "C2/c", "property": "orbital make-up of the electronic states", "method": {"name": "r²SCAN+rVV10, with Löwdin's projections of the states", "program": "our DFT code", "known_error": "In our tests on 61 crystals, our DFT code and VASP agreed within 0.05 eV on a centre and 1 point on a share nine times in ten, but another choice of orbitals often changes a share by 10 to 60% of itself, and typically moves a centre by 0.1 eV, or by 0.3 for an early metal's d and 0.7 for a metal's p."}, "notes": ["Our DFT code projects the states on free atoms' orbitals, made orthogonal by Löwdin's method, and our own script averages over energy, so counts and shares are approximate.", "A shell's centre is the mean energy of the middle 80% of its filled states, over all its element's atoms, and its marks are the means around their 10% and 90% points. Its count includes its share of the bonds, so a formally empty shell has one too.", "Energies are from the valence-band top, and states are counted down to −12 eV. A shell may have gaps between its marks, so its centre is a mean and needn't be a level. Weight in a distant band can pull a mark far out, and the centre too.", "The shares of the highest filled and the lowest empty state are means over any states that are degenerate with them. Those within 0.3 eV can differ, since a flatter band nearby can outweigh that state.", "The rest of the states lies in shells that aren't named, such as most elements' outer s, or in no orbital, as between the atoms.", "The remaining notes are on the crystal's structure and ground state.", "In a crystal of molecules, the gap in r²SCAN+rVV10 was typically 35 to 45% narrower than by G₀W₀ in our tests."], "caution": "Some of these results are doubtful; see the notes after them.", "values": {"filled_shells": {"C 2p": {"electrons_per_atom": 2.5, "centre_eV": -4.77, "lower_mark_eV": -9.0, "upper_mark_eV": -1.5}, "H 1s": {"electrons_per_atom": 0.5, "centre_eV": -5.46, "lower_mark_eV": -9.8, "upper_mark_eV": -2.8}, "O 2p": {"electrons_per_atom": 4.8, "centre_eV": -3.42, "lower_mark_eV": -7.6, "upper_mark_eV": -0.7}, "N 2p": {"electrons_per_atom": 3.5, "centre_eV": -6.31, "lower_mark_eV": -10.7, "upper_mark_eV": -2.0}, "Cl 3p": {"electrons_per_atom": 5.7, "centre_eV": -0.26, "lower_mark_eV": -1.2, "upper_mark_eV": 0.0}}, "shares_within_0.3_eV_of_the_valence_band_top_percent": {"Cl 3p": 82, "O 2p": 9, "C 2p": 6, "N 2p": 1, "H 1s": 1, "the rest": 1}, "shares_within_0.3_eV_of_the_conduction_band_bottom_percent": {"C 2p": 74, "O 2p": 9, "N 2p": 9, "H 1s": 4, "the rest": 4}, "shares_of_the_highest_filled_state_percent": {"Cl 3p": 82, "C 2p": 10, "O 2p": 5, "H 1s": 1, "the rest": 1}, "shares_of_the_lowest_empty_state_percent": {"C 2p": 72, "N 2p": 14, "O 2p": 6, "H 1s": 3, "the rest": 4}}, "structure": {"cell": {"a": 8.297, "b": 10.429, "c": 13.087, "beta": 102.56}, "sites": [["C", "4e", 0, 0.0115, 0.25], ["C", "8f", 0.0789, 0.0527, 0.6818], ["C", "8f", 0.0823, 0.1865, 0.6844], ["C", "8f", 0.1564, 0.0277, 0.1114], ["C", "8f", 0.1707, 0.2717, 0.6243], ["H", "4e", 0, 0.1154, 0.25], ["H", "4e", 0, 0.6555, 0.25], ["H", "8f", 0.1096, 0.272, 0.5416], ["H", "8f", 0.0938, 0.4143, 0.1168], ["H", "8f", 0.1716, 0.2951, 0.0757], ["H", "8f", 0.1733, 0.3692, 0.6542], ["H", "8f", 0.204, 0.264, 0.3696], ["H", "8f", 0.2544, 0.0299, -0.008], ["O", "8f", 0.1438, 0.3849, 0.0595], ["O", "8f", 0.178, 0.1426, 0.129], ["O", "8f", 0.1915, 0.0318, 0.5312], ["N", "4e", 0, 0.7555, 0.25], ["Cl", "4e", 0, 0.4532, 0.25]], "relaxed_in": "r²SCAN+rVV10", "starting_structure": "a measured one from the Crystallography Open Database"}, "ground_state": {"method": "r²SCAN+rVV10", "program": "our DFT code", "energy_above_hull_meV_per_atom": 127, "magnetic_order": "none"}, "notes_on_the_results": {"notes": ["What a shell has below the lowest energy that is counted, as in the 2s bands of N, O and F, is left out, so its count can be short. That limit may run through a band here, so the marks and centres of N 2p may depend on it.", "The remaining notes are on the crystal's structure and ground state.", "Its volume ends 9% smaller than in the measured structure from which it began. The calculation leaves out thermal and zero-point expansion."]}, "run_times": {"this_property": ["Our DFT code, r²SCAN+rVV10 single point with density of states (62 atoms, 48 k-points, 405-point k-mesh for the density of states): 1.7 min on 16 vCPUs (AMD EPYC)."]}}